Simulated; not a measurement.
{"formula": "FrRb4Br5", "space_group": "Immm", "property": "band gap", "method": {"name": "HSE06, without phonons or spin–orbit coupling, but for the values that name the coupling", "program": "dft"}, "notes": ["The change that spin–orbit coupling makes to the gap is from HSE06 made self-consistent with it.", "Coordinates of k are in the reciprocal axes of the conventional cell.", "The remaining notes are on the crystal's structure and ground state.", "Nearly all the compounds of Fr from which the hull is built are copies of like elements' compounds, so a missing competing phase is likelier than usual."], "structure": {"cell": {"a": 4.894, "b": 6.989, "c": 24.672}, "sites": [["Fr", "2a", 0, 0, 0], ["Rb", "4i", 0, 0, 0.2045], ["Rb", "4i", 0, 0, 0.3989], ["Br", "2d", 0.5, 0, 0.5], ["Br", "4j", 0.5, 0, 0.1092], ["Br", "4j", 0.5, 0, 0.302]], "relaxed_in": "r²SCAN+rVV10", "starting_structure": "a guess, made by putting other elements into another crystal's structure, with its cell estimated from like compounds, by learned potentials and a fit to DFT's volumes"}, "values": {"band_gap_eV": 5.26, "gap_type": "indirect", "valence_top_at": "zone-boundary point k = (0.5, 0, 0.5)", "conduction_bottom_at": "Γ", "least_direct_gap_eV": 5.29, "least_direct_gap_at": "Γ", "band_gap_with_spin_orbit_eV": 5.06, "least_direct_gap_with_spin_orbit_eV": 5.13}, "ground_state": {"method": "r²SCAN+rVV10", "program": "dft", "energy_above_hull_meV_per_atom": 22, "band_gap_eV": 4.59, "band_gap_with_spin_orbit_eV": 4.42, "magnetic_order": "none"}, "notes_on_the_results": {"on_the_method": {"known_error": "In our tests on ten ionic halides to which it gave 4 to 6 eV, HSE06 was 1.1 to 2.6 eV narrower than the measured band gap."}}, "run_times": {"this_property": ["HSE06 single point with band energies, 2 runs (10 atoms, 15 k-points): 21 s (bands at 5 k-points) and 23 s (bands at 2 k-points) on 16 vCPUs (Intel Xeon).", "HSE06+SOC single point with band energies (10 atoms, 15 k-points, bands at 2 k-points): 3.2 min on 32 vCPUs (Intel Xeon).", "Together these used 1.9 vCPU-hours."]}}